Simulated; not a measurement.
{"material": "amorphous SiO₂/largely crystalline HfO₂ with an oxide layer of 75% Be and 25% Th", "family": "dipole layers between amorphous silica and largely crystalline hafnia", "design": {"dopant": "Be", "codopant": "Th", "share": 25}, "added_cations_1e14_per_cm2": {"Be": 5.44, "Th": 1.81}, "method": "Learned potentials made this structure. NEP89 quenched the two films, and PET-MAD relaxed them, and then, with every mass set to 25 u, melted the middle of the stack at 5000 K, held it at 3200 K for 4.5 ps, cooled it to 1400 K in 9 ps and then to 100 K, and relaxed it. r²SCAN at 500 eV (PAW, Γ point, dipole correction) then relaxed it for up to 12 steps, towards 0.12 eV/Å. Atoms tagged 0 stayed where the potentials put them, and those tagged 2 moved as one body. The undoped stacks' and crystalline oxides' values were calculated beforehand in the DFT code, with the same PAW files. A threshold shift is the vacuum step of a blank, which is the same stack with a layer of HfO₂, less this stack's.", "check_against_measurements": "This method missed its check: for six elements, differences between mean shifts were 0.32 V off, where 0.25 was allowed and predicting no change gives 0.44. That supports a large change's direction, and not its size. The other quantities are unchecked. No measured shift was compared for Be. No measured shift was compared for Th.", "limits": "There is no silicon channel, gate metal or fixed charge, and the layer was put at the interface by hand. The potentials have no explicit long-range electrostatics. PET-MAD's energies favour large dipoles more than r²SCAN's do, so it probably exaggerates differences between layers. The slab's free faces can set its gap. The melt's height is fixed by an assumed volume for each oxide, which the added thickness mostly repeats.", "note": "This is one small glass. Its step scatters from glass to glass by 0.6 to 1.2 V, depending on the layer, so only the mean of many is a prediction. A state's shares are as the DFT code divides it among the atoms, and another division would give other shares.", "zero_of_the_shifts": "The blank only adds HfO₂ to HfO₂, which should shift nothing, yet its vacuum step lies 0.26 ± 0.05 V from that of the stack with no layer, for an unknown cause. So the zero of these shifts is unsure by about that much, and those from the blank were mostly more negative than the measured ones. This layer's mean shift is negative from the blank and positive from the stack with no layer, so the calculation doesn't show which way it moves a threshold.", "threshold_shift_of_all_cells_V": {"mean": -0.109, "standard_error": 0.065, "cells": 127, "mean_from_the_stack_with_no_layer": 0.157}, "r2SCAN": {"vacuum_step_hafnia_less_silica_eV": -1.819, "slab_gap_eV": 3.868, "highest_filled_state_shares": {"O": 0.95, "Si": 0.03, "Hf": 0.0, "Be": 0.02, "Th": 0.0}, "lowest_empty_state_shares": {"O": 0.37, "Si": 0.02, "Hf": 0.51, "Be": 0.01, "Th": 0.09}, "threshold_shift_V": -0.003, "largest_force_left_eV_per_angstrom": 0.1, "dopants": {"Be": {"effective_coordination_number": 3.33, "oxygen_bond_angstrom": 1.593, "share_of_its_oxygens_on_Si": 0.6, "share_of_its_oxygens_on_Hf": 0.55}, "Th": {"effective_coordination_number": 5.46, "oxygen_bond_angstrom": 2.345, "share_of_its_oxygens_on_Si": 0.75, "share_of_its_oxygens_on_Hf": 0.33}}, "Si_O_Si_bridges": 36, "oxygens_on_one_Si": 24, "O_O_bonds": 0}, "structure_from_the_learned_potentials": {"cell_angstrom": [10.5, 10.5, 28.0], "elements": "O O Si O O O O O O Si Si Si Si O O Si O Si O O O Si Si O O Si O O Si O O O O Si O Si Si O O Si O O O O O O O O Si O O O Si O O O O Si Si Si Si O Si Si O O O O O Si O O Hf O O Hf O Hf Hf O O O Hf Hf O O Hf O Hf O Hf O O O Hf O Hf O O O O O Hf O O O O O O O O O O O O O O O O Hf O O Hf Hf O O O Hf O O Hf Hf O O O Hf O O Hf Hf O Hf Hf Hf Be O Be O Be Th Th Be O O O O O O O Be Be O", "tags": "110010010100100011101110111010101001111001101001011001010110000100111010212121212121211122222212111112212222111211112111111211222211222212212122111111111111111111", "positions_angstrom": [[3.762, 7.459, 15.383], [4.24, 8.433, 9.842], [0.344, 5.976, 6.166], [9.718, 9.804, 5.354], [1.713, 9.196, 9.874], [4.152, 6.838, 7.852], [7.251, 0.693, 5.238], [8.272, 7.415, 10.483], [0.529, 8.757, 7.473], [6.976, 10.066, 11.305], [0.458, 9.596, 8.845], [3.5, 6.407, 6.426], [3.886, 5.758, 11.566], [6.832, 5.11, 6.716], [0.654, 3.058, 7.897], [5.507, 4.121, 6.584], [6.984, 10.319, 9.706], [9.29, 8.478, 11.116], [7.774, 5.451, 9.12], [6.113, 8.684, 7.858], [1.813, 2.402, 10.026], [5.369, 3.842, 9.717], [8.207, 5.811, 10.662], [4.323, 5.068, 5.969], [10.263, 7.578, 12.102], [5.049, 8.493, 15.547], [4.304, 2.887, 10.448], [5.189, 3.599, 8.092], [0.472, 2.111, 9.187], [5.562, 2.706, 5.712], [4.869, 5.314, 10.355], [8.28, 10.356, 7.442], [6.03, 8.922, 11.846], [6.818, 10.139, 8.125], [4.544, 0.043, 5.322], [1.644, 10.184, 15.644], [3.143, 1.859, 10.646], [3.624, 0.444, 10.097], [9.755, 9.211, 9.772], [5.759, 1.071, 5.876], [3.595, 9.379, 7.473], [3.56, 4.568, 12.676], [6.763, 3.377, 10.336], [9.48, 6.137, 7.095], [9.769, 2.396, 10.166], [8.721, 3.647, 7.446], [3.735, 7.748, 5.464], [3.461, 9.365, 12.124], [0.486, 8.895, 5.839], [8.433, 2.811, 12.283], [7.501, 5.72, 12.142], [1.92, 6.02, 6.643], [4.563, 8.34, 8.277], [6.482, 1.036, 11.894], [1.916, 9.595, 5.394], [6.619, 2.395, 14.244], [0.292, 7.362, 5.269], [3.168, 9.443, 10.525], [8.224, 2.507, 13.872], [8.717, 0.44, 5.97], [3.476, 9.358, 5.844], [0.119, 4.393, 5.687], [10.071, 3.192, 6.681], [9.142, 10.197, 15.05], [9.642, 1.796, 5.969], [0.574, 0.648, 8.469], [6.344, 7.548, 15.761], [4.85, 9.603, 16.684], [2.931, 1.749, 12.295], [8.234, 5.179, 7.583], [8.476, 9.675, 11.848], [5.866, 0.78, 7.472], [6.559, 5.94, 21.235], [2.022, 3.112, 17.914], [4.81, 7.053, 20.944], [4.021, 5.548, 14.577], [6.558, 4.567, 22.707], [4.925, 5.014, 18.446], [1.311, 3.276, 22.335], [0.262, 9.993, 14.85], [3.061, 4.567, 22.706], [6.536, 0.088, 19.003], [8.31, 8.526, 22.331], [1.352, 9.92, 18.571], [1.312, 9.782, 20.748], [1.392, 0.742, 16.901], [7.999, 4.432, 18.499], [7.792, 5.816, 17.084], [3.059, 5.94, 21.232], [3.059, 9.817, 22.707], [10.06, 0.693, 21.231], [10.06, 4.57, 22.708], [3.06, 2.126, 22.762], [6.56, 7.376, 22.76], [2.947, 7.118, 17.309], [1.311, 4.531, 20.751], [0.746, 5.786, 12.111], [9.863, 5.813, 19.101], [5.172, 9.162, 14.095], [3.858, 5.195, 16.589], [1.272, 2.93, 15.325], [8.308, 4.531, 20.752], [8.31, 3.276, 22.334], [8.932, 3.79, 14.623], [10.06, 2.128, 22.759], [3.059, 7.376, 22.757], [4.81, 1.805, 20.944], [10.06, 7.379, 22.759], [6.291, 3.582, 18.03], [8.422, 8.852, 14.501], [9.64, 6.436, 15.388], [8.308, 9.781, 20.747], [5.899, 5.04, 14.554], [10.121, 0.496, 19.14], [4.12, 3.049, 14.542], [9.892, 3.992, 17.413], [8.309, 7.056, 20.943], [2.959, 8.45, 18.822], [7.825, 8.092, 17.93], [9.539, 6.986, 17.446], [1.911, 8.881, 16.605], [5.058, 7.076, 17.884], [8.442, 9.936, 18.486], [6.559, 0.69, 21.234], [0.64, 3.663, 12.33], [2.97, 5.658, 19.034], [10.059, 9.819, 22.7], [1.311, 8.526, 22.331], [4.809, 9.778, 20.75], [1.311, 1.808, 20.944], [10.484, 4.568, 15.554], [1.17, 4.632, 18.631], [4.811, 4.529, 20.749], [6.561, 2.126, 22.76], [6.56, 9.817, 22.706], [4.81, 8.524, 22.333], [8.726, 10.46, 16.602], [8.31, 1.807, 20.943], [3.059, 0.691, 21.235], [2.186, 3.23, 13.539], [1.309, 7.056, 20.942], [4.656, 9.7, 18.69], [10.059, 5.942, 21.235], [4.811, 3.275, 22.333], [7.23, 2.384, 11.354], [4.466, 6.831, 12.694], [4.737, 8.434, 12.53], [1.543, 5.293, 14.105], [6.677, 7.118, 17.338], [4.644, 0.767, 13.534], [7.734, 6.791, 14.089], [9.753, 3.333, 11.393], [6.631, 5.761, 19.236], [2.845, 0.27, 14.746], [3.183, 0.465, 19.064], [9.677, 5.076, 10.964], [1.131, 6.045, 17.1], [8.856, 1.084, 14.249], [2.368, 6.183, 11.108], [5.646, 3.508, 14.562], [1.63, 2.26, 16.743], [10.303, 8.609, 18.29]]}, "structure_after_r2SCAN": {"cell_angstrom": [10.5, 10.5, 28.0], "elements": "O O Si O O O O O O Si Si Si Si O O Si O Si O O O Si Si O O Si O O Si O O O O Si O Si Si O O Si O O O O O O O O Si O O O Si O O O O Si Si Si Si O Si Si O O O O O Si O O Hf O O Hf O Hf Hf O O O Hf Hf O O Hf O Hf O Hf O O O Hf O Hf O O O O O Hf O O O O O O O O O O O O O O O O Hf O O Hf Hf O O O Hf O O Hf Hf O O O Hf O O Hf Hf O Hf Hf Hf Be O Be O Be Th Th Be O O O O O O O Be Be O", "tags": "110010010100100011101110111010101001111001101001011001010110000100111010212121212121211122222212111112212222111211112111111211222211222212212122111111111111111111", "positions_angstrom": [[3.479, 7.463, 15.273], [4.233, 8.447, 9.838], [0.344, 5.976, 6.166], [9.718, 9.804, 5.354], [1.687, 9.173, 9.869], [4.152, 6.838, 7.852], [7.251, 0.693, 5.238], [8.195, 7.422, 10.575], [0.529, 8.757, 7.473], [6.932, 10.017, 11.306], [0.458, 9.596, 8.845], [3.5, 6.407, 6.426], [3.774, 5.727, 11.484], [6.832, 5.11, 6.716], [0.654, 3.058, 7.897], [5.507, 4.121, 6.584], [6.952, 10.298, 9.711], [9.264, 8.49, 11.105], [7.745, 5.495, 9.096], [6.113, 8.684, 7.858], [1.804, 2.474, 9.994], [5.342, 3.824, 9.703], [8.126, 5.81, 10.647], [4.323, 5.068, 5.969], [10.283, 7.595, 12.04], [4.774, 8.472, 15.463], [4.314, 2.85, 10.467], [5.189, 3.599, 8.092], [0.46, 2.114, 9.18], [5.562, 2.706, 5.712], [4.805, 5.286, 10.318], [8.28, 10.356, 7.442], [6.034, 8.827, 11.85], [6.818, 10.139, 8.125], [4.544, 0.043, 5.322], [1.369, 10.166, 15.503], [3.11, 1.866, 10.599], [3.558, 0.456, 10.016], [9.727, 9.165, 9.728], [5.759, 1.071, 5.876], [3.595, 9.379, 7.473], [3.394, 4.537, 12.573], [6.746, 3.344, 10.272], [9.48, 6.137, 7.095], [9.748, 2.376, 10.152], [8.721, 3.647, 7.446], [3.735, 7.748, 5.464], [3.434, 9.388, 12.066], [0.486, 8.895, 5.839], [8.319, 2.756, 12.22], [7.342, 5.616, 12.063], [1.92, 6.02, 6.643], [4.563, 8.34, 8.277], [6.378, 0.978, 11.87], [1.916, 9.595, 5.394], [6.4, 2.434, 14.135], [0.292, 7.362, 5.269], [3.142, 9.459, 10.476], [8.013, 2.486, 13.792], [8.717, 0.44, 5.97], [3.476, 9.358, 5.844], [0.119, 4.393, 5.687], [10.071, 3.192, 6.681], [8.869, 10.127, 14.933], [9.642, 1.796, 5.969], [0.574, 0.648, 8.469], [6.058, 7.534, 15.698], [4.537, 9.605, 16.567], [2.832, 1.715, 12.232], [8.234, 5.179, 7.583], [8.463, 9.712, 11.815], [5.866, 0.78, 7.472], [6.212, 5.912, 21.099], [1.681, 3.099, 17.782], [4.464, 7.026, 20.808], [3.732, 5.557, 14.482], [6.211, 4.54, 22.571], [4.59, 4.994, 18.304], [0.965, 3.249, 22.199], [-0.014, 9.938, 14.715], [2.714, 4.54, 22.57], [6.203, 0.088, 18.878], [7.964, 8.499, 22.195], [1.008, 9.905, 18.432], [0.966, 9.754, 20.613], [1.075, 0.715, 16.764], [7.669, 4.415, 18.344], [7.482, 5.807, 16.935], [2.712, 5.912, 21.097], [2.713, 9.79, 22.571], [9.714, 0.666, 21.095], [9.713, 4.542, 22.572], [2.714, 2.099, 22.626], [6.214, 7.349, 22.624], [2.628, 7.116, 17.194], [0.965, 4.504, 20.616], [0.68, 5.786, 12.054], [9.53, 5.792, 18.969], [4.983, 9.132, 14.022], [3.534, 5.19, 16.479], [1.02, 2.882, 15.209], [7.962, 4.504, 20.616], [7.964, 3.248, 22.199], [8.71, 3.762, 14.543], [9.714, 2.101, 22.623], [2.713, 7.348, 22.622], [4.464, 1.777, 20.809], [9.714, 7.352, 22.623], [5.964, 3.571, 17.868], [8.147, 8.789, 14.395], [9.384, 6.378, 15.255], [7.962, 9.754, 20.611], [5.632, 5.041, 14.484], [9.781, 0.486, 19.003], [3.904, 3.032, 14.488], [9.581, 3.994, 17.275], [7.963, 7.028, 20.808], [2.635, 8.446, 18.707], [7.511, 8.051, 17.858], [9.233, 6.962, 17.305], [1.613, 8.86, 16.47], [4.733, 7.056, 17.78], [8.106, 9.902, 18.364], [6.213, 0.663, 21.099], [0.488, 3.663, 12.316], [2.636, 5.645, 18.916], [9.713, 9.792, 22.565], [0.965, 8.499, 22.195], [4.463, 9.75, 20.614], [0.965, 1.78, 20.808], [10.272, 4.543, 15.448], [0.844, 4.613, 18.517], [4.464, 4.502, 20.614], [6.214, 2.099, 22.625], [6.214, 9.79, 22.57], [4.464, 8.496, 22.198], [8.439, 10.384, 16.485], [7.963, 1.78, 20.808], [2.713, 0.663, 21.1], [2.031, 3.152, 13.472], [0.963, 7.029, 20.807], [4.312, 9.714, 18.562], [9.712, 5.914, 21.1], [4.464, 3.248, 22.197], [7.136, 2.317, 11.285], [4.324, 6.818, 12.62], [4.67, 8.421, 12.47], [1.458, 5.286, 14.07], [6.376, 7.093, 17.239], [4.516, 0.754, 13.511], [7.42, 6.704, 14.002], [9.654, 3.322, 11.367], [6.311, 5.728, 19.096], [2.578, 0.276, 14.63], [2.837, 0.469, 18.931], [9.592, 5.085, 10.942], [0.824, 6.032, 16.994], [8.557, 1.036, 14.19], [2.271, 6.162, 10.99], [5.405, 3.521, 14.48], [1.323, 2.226, 16.614], [9.986, 8.579, 18.167]]}, "run_times": ["melt and quench of 2 cells with the learned potential PET-MAD, 64 runs (162 atoms): 2,350 to 7,315 s each on 4 vCPUs (AMD EPYC, Intel Xeon).", "r²SCAN relaxation, 128 runs (162 atoms): 141 to 1,270 s each on 16 vCPUs (AMD EPYC, Intel Xeon).", "HSE06 single point, 4 runs (162 atoms): 645 to 1,052 s each on 16 vCPUs (AMD EPYC, Intel Xeon)."]}